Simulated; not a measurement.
{"formula": "Fe3F8·2H2O", "space_group": "P-1", "property": "surface energy and band edges", "of": {"face": "(0 0 1)", "terminations": ["F, with Fe2F2 at 0.40 Å beneath it as cut", "2 F, with 2 H at 0.68 Å beneath it as cut"]}, "method": {"name": "r²SCAN+U (U = 2.5 eV on Fe) on a slab", "program": "dft"}, "notes": ["The cut breaks 7.1 Fe–F (1.93 Å) bonds per nm², for the two new faces together.", "The slab's two sides differ, so its energy and stress are their means, and any pair of numbers is in the order of the terminations.", "In the slab's middle, the orbitals that have a U started from the crystal's own filling. Near its faces they went on from a thinner slab's, which had started from that too. The free atoms were slightly shaken. The outer ions' other fillings weren't searched, and one may lie lower.", "The slab is bare and stoichiometric. A learned potential (PET-OMat) chose its cut and starting positions, from which r²SCAN+U relaxed it, with its middle held.", "The remaining notes are on the crystal's structure and ground state.", "The crystal's structure is within 0.1 Å of space group C2/m.", "In our tests on five chlorides and bromides, the gap in r²SCAN with a U was up to 1.5 eV too narrow. We have tested no fluoride, whose gap may be several eV too narrow.", "r²SCAN+U can choose the wrong magnetic order, or give one to a crystal that really has none.", "With a U, an order of the d orbitals can distort a crystal far more than it really does."], "caution": "Some of these results are doubtful; see the notes after them.", "structure": {"cell": {"a": 5.297, "b": 5.3, "c": 7.389, "alpha": 71.39, "beta": 71.06, "gamma": 89.12}, "sites": [["Fe", "1a", 0, 0, 0], ["Fe", "1e", 0.5, 0.5, 0], ["Fe", "1f", 0.5, 0, 0.5], ["O", "2i", 0.2507, 0.7531, 0.4428], ["H", "2i", 0.1084, 0.8192, 0.3895], ["H", "2i", 0.3149, 0.6068, 0.3929], ["F", "2i", 0.1636, 0.0643, 0.7126], ["F", "2i", 0.1728, 0.6738, 0.0612], ["F", "2i", 0.3035, 0.1938, 0.0023], ["F", "2i", 0.4347, 0.3437, 0.2873]], "relaxed_in": "r²SCAN+U (U = 2.5 eV on Fe)", "starting_structure": "a measured one from the Crystallography Open Database", "slab": {"atoms": 51, "thickness_A": 19.8, "surface_cell": {"a": 5.3, "b": 5.3, "gamma": 90.9}}}, "values": {"mean_surface_energy_J_per_m2": null, "ionisation_energy_eV": null, "electron_affinity_eV": null}, "ground_state": {"method": "r²SCAN+U", "program": "dft", "energy_above_hull_meV_per_atom": 0, "magnetic_order": "ferrimagnetic", "kind_of_order_is_decided_in_this_method": false}, "notes_on_the_results": {"notes": ["Those differ slightly, which adds to the error of any difference between the runs, and can by itself fail a check.", "The slab, or the cell that it's set against, may not have kept the crystal's state of spins and orbitals. So its figures are unreliable, and none is given as a value.", "The remaining notes are on the crystal's structure and ground state.", "The crystal's relaxation began in space group C2/m with 17 atoms in the primitive cell, and didn't keep that symmetry.", "The magnetic order is undecided, since the lowest states are too close to rank with confidence."], "on_the_method": {"known_error": "None applies, since it gives no value."}}, "run_times": {"this_property": ["The learned potential PET-OMat, first guess at the structure, which DFT may not use (17 atoms): 10 s on 4 vCPUs (Intel Xeon).", "The learned potential PET-OMat, screening and relaxations of candidate slabs, 3 runs (at most 96 atoms): from 2.0 min (1 face) to 9.0 min (14 faces) on 16 vCPUs, summing to 14 min.", "r²SCAN+U relaxation in a fixed cell, 10 runs (spin-polarised): from 44 s (17 atoms, 144 k-points, 5 steps) to 24 min (85 atoms, 35 k-points, cell with vacuum, 9 steps) on 16 vCPUs, summing to 57 min.", "r²SCAN+U single point, 14 runs (spin-polarised): from 14 s (17 atoms, 168 k-points) to 18 min (51 atoms, 88 k-points, cell with vacuum) on 16 vCPUs, summing to 53 min.", "r²SCAN+U single point with band energies, 4 runs (spin-polarised): from 12 s (17 atoms, 48 k-points, bands at 1 k-point) to 2.5 min (51 atoms, 36 k-points, bands at 38 k-points, cell with vacuum) on 16 vCPUs (AMD EPYC), summing to 5.5 min.", "HSE06 single point with band energies (17 atoms, 48 k-points, bands at 3 k-points, spin-polarised): 55 s on 16 vCPUs (AMD EPYC).", "HSE06 single point, with its SCF unconverged (51 atoms, 9 k-points, spin-polarised, cell with vacuum): 5.0 min on 16 vCPUs (AMD EPYC).", "HSE06 single point, 2 runs (51 atoms, spin-polarised, cell with vacuum): 79 min (9 k-points) and 7.7 h (12 k-points) on 16 vCPUs.", "r²SCAN+U single point, with its SCF unconverged, 2 runs (spin-polarised, cell with vacuum): 38 min (51 atoms, 121 k-points) and 92 min (85 atoms, 88 k-points) on 32 vCPUs (Intel Xeon).", "r²SCAN+U single point, with its SCF unconverged (85 atoms, 24 k-points, spin-polarised, cell with vacuum): 47 min on 16 vCPUs (AMD EPYC).", "r²SCAN+U single point, out of memory, 2 runs (spin-polarised, cell with vacuum): 9 s (51 atoms, 121 k-points) and 18 s (85 atoms, 88 k-points) on 32 vCPUs (Intel Xeon).", "r²SCAN+U single point, 3 runs (spin-polarised, cell with vacuum): from 32 min (51 atoms, 121 k-points) to 3.3 h (85 atoms, 24 k-points) on 32 vCPUs, summing to 5.4 h.", "r²SCAN+U relaxation in a fixed cell (34 atoms, 25 k-points, spin-polarised, cell with vacuum, 8 steps): 6.3 min on 16 vCPUs (AMD EPYC).", "Together these used 434 vCPU-hours.", "These runs were for 3 cuts of its faces together."]}}